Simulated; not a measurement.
{"property": "how strain changes a hop's barrier", "host": "zinc-blende CdTe", "formula": "CdTe", "defect": "an interstitial F", "symbol": "F_i", "method": "Plane-wave PAW DFT, in a supercell of 256 sites with one k-point away from Γ, Gaussian smearing of 0.01 eV and no symmetry, at 0 K and without vibrations, dispersion or spin–orbit coupling. The starts are the lowest form and the highest saddle of the lowest path for long-range travel that a search with elastic bands had found in r²SCAN, without strain and with an older build. r²SCAN relaxed the atoms to 0.005 eV/Å without strain, and to 0.01 at each strain of the series. The saddle, to twice those forces, came from a minimum-mode search that tested its curvature and order once but not its ends, and was mostly followed by relaxations across that mode and our own Newton steps along it. HSE06 and PBEsol each moved the atoms again, without strain. Each method has its own lattice and elastic constants, and its cutoff's middle is 570 eV in r²SCAN, 510 eV in HSE06 and 510 eV in PBEsol. Each relaxed cell was searched for lower electronic states. A strained one starts from the unstrained structure and magnetic order, so another form may come lower under strain. Dipoles come from the stress less the perfect supercell's, averaged over the defect's own symmetry. Charged formation energies have Kumagai and Oba's correction, with r²SCAN's static permittivity and its slope in the strain. Their dipoles take the band edge's own slope, in place of the program's estimated offset. A barrier is a plain difference of energies.", "known_error": "This kind missed its check against measurements. The main methods missed five measured migration volumes, all small, by 93% of their mean size on average. Only one was in a host with a gap, germanium, where r²SCAN has the right sign but over twice the size. No saddle's anisotropy was checked. A migration volume can depend on the supercell's size, mostly in oxides and Ge. In r²SCAN a larger supercell changed 13 of 77 migration volumes by over 10% and 0.5 Å³, with a median of 19% among those. Ten of them were among the 32 in oxides, and two among the five in Ge.", "definitions": "Strain and stress are positive in tension. The conventional cell's a lies along x and its b in the plane of x and y, and tensors are listed as xx, yy, zz, yz, xz and xy. The elastic dipole is minus the formation energy's slope in the strain, with the atoms' chemical potentials fixed. The relaxation volume is that energy's slope in the pressure, where 1 Å³ is 6.24 meV/GPa. It's the crystal's change of volume at a fixed number of sites. An atom's listed neighbours are only its nearest, and may leave out bonds that are over about a tenth longer. A charged defect's values depend on where its electrons go, and have the Fermi level tied to the valence band's top unless they name the conduction band. Where a strain splits either edge, dipoles and slopes take its mean. The barrier is the saddle's energy over the lowest form's, which needn't lie beside it, and leaves out the defect's formation. The migration dipole is the saddle's less the mean over the lowest form's orientations, and a positive migration volume means that pressure raises the barrier. Under biaxial strain the crystal is a film on the named plane with a free face, and under uniaxial stress a bar along the named direction with free sides, both by linear elasticity. Slopes are for the printed orientation under each equivalent plane or direction. The series takes at each sign the one that lowers the energy most, as if the defect could turn, and does so for the form and the saddle separately, so it gives the easiest copy of this hop, which needn't be enough for long-range travel. The barrier's slopes hold only while a strain splits the lowest form's orientations by less than kT.", "notes": ["This charge needn't be the stable one at a given Fermi level."], "host_crystal": {"space_group": "F-43m", "a_b_c_Å": {"r²SCAN": [6.557, 6.557, 6.557], "HSE06": [6.564, 6.564, 6.564], "PBEsol": [6.49, 6.49, 6.49]}, "volume_per_atom_Å3": {"r²SCAN": 35.25, "HSE06": 35.35, "PBEsol": 34.17}, "bulk_modulus_GPa": {"r²SCAN": 40, "HSE06": 40, "PBEsol": 41}, "elastic_constants_in_r²SCAN_GPa": {"C11": 52, "C12": 35, "C44": 20}, "band_gap_eV": {"r²SCAN": 1.17, "HSE06": 1.5, "PBEsol": 0.65}, "gap_under_pressure_meV_per_GPa": {"r²SCAN": 79.6, "HSE06": 86.0, "PBEsol": 70.5}}, "lowest_form": {"charge": -1, "net_spin_μB": 0, "structure_in_r²SCAN": {"point_group_within_0.04_Å": "-43m", "in_words": "One F lies between the sites, with 4 Cd at 2.46 Å. The host's other largest moves are Cd by 0.38 Å, Cd by 0.38 Å, Cd by 0.38 Å and Cd by 0.38 Å.", "nearest_atoms_Å": ["F 0.00 0.00 0.00", "Cd -1.42 -1.42 -1.42", "Cd 1.42 1.42 -1.42", "Cd 1.42 -1.42 1.42", "Cd -1.42 1.42 1.42"]}, "Bader_charges_and_volumes_in_r²SCAN": "F -0.83 e and 13.7 Å³; the perfect host's Cd +0.62 e and 24.9 Å³; the perfect host's Te -0.62 e and 45.6 Å³", "elastic_dipole_eV": {"r²SCAN": [-0.5, -0.5, -0.5, 0.0, 0.0, 0.0], "HSE06": [-0.3, -0.3, -0.3, 0.0, 0.0, 0.0], "PBEsol": [-0.8, -0.8, -0.8, 0.0, 0.0, 0.0]}, "relaxation_volume_Å3": {"r²SCAN": -2.1, "HSE06": -1.4, "PBEsol": -3.0}, "relaxation_volume_with_the_Fermi_level_at_the_conduction_band_Å3": {"r²SCAN": -14.8, "HSE06": -15.2, "PBEsol": -14.3}}, "saddle": {"charge": -1, "net_spin_μB": 0, "structure_in_r²SCAN": {"point_group_within_0.04_Å": "mm2", "in_words": "One F lies between the sites, with 1 Cd at 2.23 Å. The host's other largest moves are Cd by 0.49 Å, Te by 0.40 Å, Te by 0.40 Å and Cd by 0.33 Å.", "nearest_atoms_Å": ["F 0.00 0.00 0.00", "Cd 0.00 -2.23 0.00", "Te 1.90 -1.23 -1.90", "Te -1.90 -1.23 1.90", "Cd 3.49 -2.85 -3.49"]}, "Bader_charges_and_volumes_in_r²SCAN": "F -0.84 e and 15.5 Å³", "elastic_dipole_eV": {"r²SCAN": [-0.7, -2.6, -0.7, 0.0, -2.8, 0.0], "HSE06": [-0.1, -2.3, -0.1, 0.0, -2.9, 0.0], "PBEsol": [-0.7, -2.6, -0.7, 0.0, -2.6, 0.0]}, "relaxation_volume_Å3": {"r²SCAN": -5.2, "HSE06": -3.5, "PBEsol": -5.3}, "relaxation_volume_with_the_Fermi_level_at_the_conduction_band_Å3": {"r²SCAN": -18.0, "HSE06": -17.3, "PBEsol": -16.6}}, "hop": {"largest_moves_between_its_ends": "F by (-3.3, 0.0, -3.3) Å", "barrier_eV": {"r²SCAN": 0.97, "HSE06": 0.89, "PBEsol": 0.8}, "migration_dipole_eV": {"r²SCAN": [-0.2, -2.1, -0.2, 0.0, -2.8, 0.0], "HSE06": [0.2, -2.0, 0.2, 0.0, -2.9, 0.0], "PBEsol": [0.1, -1.9, 0.1, 0.0, -2.6, 0.0]}, "migration_volume_Å3": {"r²SCAN": -3.1, "HSE06": -2.1, "PBEsol": -2.3}, "slopes_of_the_barrier": {"meV_per_%_of_biaxial_strain": {"(0 0 1), (1 0 0)": {"r²SCAN": 20, "HSE06": 20, "PBEsol": 19}, "(0 1 0)": {"r²SCAN": -25, "HSE06": -30, "PBEsol": -26}}, "meV_per_%_of_strain_under_uniaxial_stress": {"[1 1 0], [1 -1 0], [0 1 1], [0 1 -1]": {"r²SCAN": 10, "HSE06": 10, "PBEsol": 9}, "[1 0 -1]": {"r²SCAN": -40, "HSE06": -44, "PBEsol": -39}, "[1 0 1]": {"r²SCAN": 16, "HSE06": 14, "PBEsol": 13}}}, "classical_rates_with_an_assumed_prefactor_of_1e13_per_s": {"at_400_°C": {"log10_of_hops_per_s": {"r²SCAN": 5.7, "HSE06": 6.3, "PBEsol": 7.0}, "factor_at_1_GPa_of_pressure": {"r²SCAN": 1.4, "HSE06": 1.3, "PBEsol": 1.3}, "range_of_the_methods_in_decades": 1.3}}}, "agreement_of_the_methods": "Each of the defect's volumes and slopes has 3 methods. Of the 10 that aren't close to zero, they agree on every sign, and their range is a median 14% of the largest size.", "series_in_r²SCAN": {"hydrostatic_pressure": {"volume_change_%": [-1.5, 0.0, 1.5], "pressure_GPa": [0.63, 0.0, -0.58], "lowest_form": {"mean_distance_from_F_to_its_4_nearest_Cd_Å": [2.454, 2.462, 2.468]}, "saddle": {"mean_distance_from_F_to_its_1_nearest_Cd_Å": [2.232, 2.229, 2.226]}, "barrier_eV": [0.956, 0.969, 0.98]}, "biaxial_strain_on_(0 0 1)_unless_another_is_named": {"strain_%": [-2.0, -1.0, 0.0, 1.0, 2.0], "stress_GPa": [-0.84, -0.41, 0.0, 0.38, 0.75], "volume_change_per_unit_strain": 0.65, "lowest_form": {"mean_distance_from_F_to_its_4_nearest_Cd_Å": [2.456, 2.459, 2.462, 2.464, 2.466]}, "saddle": {"plane": ["(0 0 1)", "(0 0 1)", null, "(0 1 0)", "(0 1 0)"], "mean_distance_from_F_to_its_1_nearest_Cd_Å": [2.225, 2.224, 2.229, 2.212, 2.199]}, "barrier_eV": [0.902, 0.943, 0.969, 0.941, 0.904]}, "uniaxial_stress_along_[1 1 0]_unless_another_is_named": {"strain_%": [-1.0, 0.0, 1.0], "stress_GPa": [-0.4, 0.0, 0.39], "volume_change_per_unit_strain": 0.33, "lowest_form": {"mean_distance_from_F_to_its_4_nearest_Cd_Å": [2.46, 2.462, 2.463]}, "saddle": {"direction": ["[1 0 1]", null, "[1 0 -1]"], "mean_distance_from_F_to_its_1_nearest_Cd_Å": [2.233, 2.229, 2.21]}, "barrier_eV": [0.953, 0.969, 0.928]}}, "run_times": ["r²SCAN relaxation and search for lower states of the perfect supercell, in the DFT code (256 atoms): 602 s on 32 vCPUs (AMD EPYC).", "r²SCAN relaxation and search for lower states, in the DFT code (257 atoms): 1,125 s on 32 vCPUs (AMD EPYC).", "r²SCAN relaxations and searches for lower states under strain of the perfect supercell, in the DFT code, 6 runs (256 atoms): 1,583 to 3,782 s each on 32 vCPUs (AMD EPYC, AMD EPYC 9755, Intel Xeon).", "r²SCAN relaxations and searches for lower states under strain, in the DFT code, in which at least one calculation stopped for want of memory (257 atoms): 5,318 s on 32 vCPUs (Intel Xeon).", "r²SCAN relaxations and searches for lower states under strain, in the DFT code (257 atoms): 4,054 s on 32 vCPUs (AMD EPYC).", "r²SCAN saddle search and search for lower states, in the DFT code (257 atoms): 3,103 s on 32 vCPUs (AMD EPYC).", "r²SCAN saddle searches and searches for lower states under strain, in the DFT code, in which at least one calculation stopped for want of memory (257 atoms): 2,831 s on 32 vCPUs (AMD EPYC 9755).", "r²SCAN saddle searches and searches for lower states under strain, in the DFT code (257 atoms): 4,194 s on 32 vCPUs (AMD EPYC).", "HSE06 relaxation and search for lower states of the perfect supercell, in the DFT code (256 atoms): 231 s on one H200.", "HSE06 relaxation and search for lower states, in the DFT code (257 atoms): 275 s on one H100.", "HSE06 saddle search and search for lower states, in the DFT code (257 atoms): 277 s on one H100.", "PBEsol relaxation and search for lower states of the perfect supercell, in the DFT code (256 atoms): 862 s on 32 vCPUs (Intel Xeon).", "PBEsol relaxation and search for lower states, in the DFT code (257 atoms): 863 s on 32 vCPUs (AMD EPYC 9755).", "PBEsol saddle search and search for lower states, in the DFT code (257 atoms): 774 s on 32 vCPUs (AMD EPYC 9755)."]}